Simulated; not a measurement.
{"material": "amorphous Si₉₀P₁₀ oxide", "family": "silicate glasses and oxynitrides", "design": {"base": "Si", "second": "P", "second_percent": 10, "third": null, "third_percent": 0, "fourth": null, "fourth_percent": 0, "nitrogen": 0}, "nominal_atomic_percent": {"O": 67.21, "P": 3.28, "Si": 29.51}, "method": "One cell of this glass, which learned potentials quenched from the melt and DFT then relaxed. One cell's values scatter about the glass's. Springs kept the hot anions from pairing. So fast a quench leaves more disorder than a real glass has, and the composition may really crystallise or unmix. VASP then calculated the cells in r²SCAN+rVV10 at one k-point, without spin. A cell counts as relaxed if no force is over 0.15 eV/Å. A learned potential proposes how the ions follow a strain or a field, and directions in which it slides are pinned. That can leave one cell's modulus a fifth too high. The moduli are Voigt's averages, an upper bound. Neighbours are counted within 1.32 times the cation's usual distance to its three nearest anions, and their means are over the cations. The mean bond length averages each kind of bond's median. The formation energy is from the elements' crystals and molecules, whose runs had their own cutoff and k-meshes, with no correction. The electrons' responses are plain r²SCAN's. The spectrum is of independent electrons on a finer mesh, with the empty bands raised by HSE06's shift. Tauc's line is fitted where α is 30,000 to 200,000 per cm, and no gap is given where it ends well below the cells' lowest transitions. The index is at 633 nm, from ε∞ in a finite field, with that spectrum's dispersion.", "check_against_measurements": {"summary": "Against measurements on dense films and bulk glasses of oxides and oxynitrides, this method's mean error, and its root-mean-square error in a change, were: density 1% low and 5% (45 cases); Young's modulus 18% low and 21% (29 cases); index 1% high and 3% (34 cases); dielectric constant κ 3% low and 37% (76 cases); Tauc gap 13% low and 23% (31 cases, and 1 with no value). Over amorphous materials of all sorts, they were 1% high and 2% for 50 bond lengths, and 1% high and 13% for 53 coordination numbers. No formation energy or thermal conductivity was compared.", "properties": {"density": {"bar": "met", "least_change_taken_as_resolved": "12%"}, "Young's modulus": {"bar": "missed, with an error in a change of 21% (23% among films), against a bar of 11% and 64% for predicting no change", "least_change_taken_as_resolved": "26%"}, "refractive index": {"bar": "missed, with an error in a change of 4.1% among films, against a bar of 3.5% and 19% for predicting no change", "least_change_taken_as_resolved": "7%"}, "dielectric constant κ": {"bar": "missed, with an error in a change of 37% (45% among films), against a bar of 15% and 90% for predicting no change", "least_change_taken_as_resolved": "57%"}, "Tauc gap": {"bar": "missed, with an error in a change of 23%, against a bar of 9% and 39% for predicting no change", "least_change_taken_as_resolved": "26%"}, "mean bond length": {"bar": "missed, with an error in a change of 2.7% among films, against a bar of 2% and 22% for predicting no change", "least_change_taken_as_resolved": "4%"}, "mean coordination number": {"bar": "missed, with an error in a change of 13% (15% among films), against a bar of 10% and 69% for predicting no change", "least_change_taken_as_resolved": "17%"}}}, "atoms_in_the_cell": {"O": 68, "P": 4, "Si": 29}, "density_g_per_cm3": 2.438, "youngs_modulus_gpa": 79.23, "mean_coordination": 4.0, "mean_bond_length_angstrom": 1.613, "formation_energy_ev_per_atom": -2.884, "static_dielectric_constant": 4.168, "refractive_index": 1.505, "tauc_gap_ev": 8.035, "bulk_modulus_gpa": 48.411, "shear_modulus_gpa": 32.28, "electronic_dielectric_constant": 2.241, "hse06_gap_between_levels_at_gamma_ev": 6.576, "failures": [], "structure_from_the_learned_potential": {"cubic_cell_side_angstrom": 11.134, "positions_angstrom": {"O": [[10.049, 6.111, 1.482], [6.646, 1.701, 7.576], [7.648, 1.443, 5.371], [2.25, 8.717, 3.495], [5.143, 1.501, 5.584], [2.44, 2.858, 5.237], [4.645, 4.705, 5.181], [6.329, 3.105, 1.166], [10.534, 3.479, 1.154], [9.592, 1.983, 6.968], [6.431, 3.182, 3.728], [0.33, 4.396, 5.619], [3.455, 1.537, 3.397], [3.385, 10.692, 5.015], [7.377, 9.167, 3.74], [6.618, 8.389, 7.967], [6.119, 5.447, 0.096], [2.579, 8.479, 6.022], [8.396, 4.208, 2.37], [6.787, 3.752, 9.281], [10.713, 0.855, 2.138], [6.225, 9.26, 10.387], [9.81, 10.357, 8.868], [9.495, 5.926, 4.854], [9.324, 9.787, 6.427], [2.196, 3.251, 9.596], [9.272, 8.013, 8.232], [8.653, 4.633, 10.916], [0.419, 6.96, 6.128], [4.209, 10.874, 11.015], [0.684, 8.122, 1.677], [9.69, 8.159, 3.117], [4.925, 1.795, 9.491], [1.202, 2.49, 7.404], [6.911, 5.646, 4.425], [9.677, 10.639, 4.025], [4.489, 6.17, 7.506], [4.047, 3.823, 0.316], [9.002, 0.808, 10.827], [5.066, 5.024, 2.532], [6.421, 10.576, 6.303], [0.148, 10.696, 11.024], [4.834, 3.569, 7.55], [1.64, 4.52, 0.611], [0.902, 0.967, 4.276], [1.46, 1.776, 0.746], [8.137, 1.56, 2.196], [8.313, 3.81, 5.759], [7.58, 6.34, 9.313], [0.032, 1.531, 9.41], [4.792, 10.444, 8.52], [4.303, 8.014, 9.239], [1.394, 3.19, 2.894], [9.72, 2.169, 4.398], [2.572, 4.74, 6.888], [2.563, 0.732, 9.055], [3.103, 8.393, 1.065], [3.223, 5.674, 9.845], [5.572, 9.272, 1.776], [8.665, 10.151, 1.668], [2.047, 7.218, 8.197], [7.797, 6.278, 6.782], [0.355, 9.076, 7.599], [0.484, 6.3, 3.585], [1.752, 10.422, 1.86], [5.557, 11.085, 3.54], [4.768, 8.638, 4.253], [6.607, 0.277, 0.617]], "P": [[2.044, 8.862, 1.938], [8.903, 2.353, 5.746], [6.452, 0.891, 6.257], [9.926, 9.348, 7.671]], "Si": [[5.348, 4.388, 1.049], [4.09, 0.396, 9.52], [1.56, 3.617, 6.337], [3.275, 9.11, 4.717], [0.973, 3.242, 1.339], [2.02, 2.103, 3.907], [7.279, 5.028, 10.168], [8.148, 0.415, 1.022], [10.771, 7.151, 2.48], [0.761, 0.353, 1.141], [5.592, 10.169, 0.432], [8.848, 9.532, 3.168], [2.779, 4.348, 10.61], [4.184, 4.784, 6.73], [1.362, 7.949, 6.958], [7.357, 2.951, 2.401], [5.721, 4.645, 3.976], [4.393, 0.656, 4.383], [7.796, 7.289, 8.042], [5.845, 9.491, 3.355], [9.425, 4.647, 1.191], [10.499, 0.85, 3.75], [1.504, 1.97, 8.898], [10.286, 0.306, 9.972], [3.51, 6.756, 8.691], [5.511, 9.035, 8.955], [11.083, 5.87, 5.058], [8.117, 5.424, 5.466], [5.798, 2.736, 8.525]]}}, "structure_relaxed_by_dft": {"cubic_cell_side_angstrom": 11.133, "positions_angstrom": {"O": [[10.061, 6.101, 1.493], [6.651, 1.734, 7.568], [7.661, 1.45, 5.375], [2.255, 8.733, 3.495], [5.16, 1.511, 5.581], [2.45, 2.85, 5.236], [4.641, 4.707, 5.185], [6.328, 3.108, 1.167], [10.532, 3.47, 1.152], [9.604, 2.023, 6.956], [6.422, 3.176, 3.733], [0.328, 4.377, 5.6], [3.472, 1.536, 3.392], [3.397, 10.694, 5.021], [7.387, 9.146, 3.751], [6.606, 8.386, 7.951], [6.115, 5.455, 0.102], [2.566, 8.471, 6.02], [8.398, 4.2, 2.382], [6.776, 3.756, 9.294], [10.719, 0.858, 2.136], [6.235, 9.272, 10.377], [9.805, 10.349, 8.865], [9.497, 5.924, 4.837], [9.305, 9.813, 6.427], [2.178, 3.248, 9.59], [9.261, 8.02, 8.207], [8.648, 4.641, 10.923], [0.415, 6.938, 6.142], [4.204, 10.866, 11.019], [0.707, 8.111, 1.679], [9.718, 8.164, 3.124], [4.918, 1.788, 9.485], [1.201, 2.475, 7.394], [6.903, 5.648, 4.408], [9.682, 10.642, 4.031], [4.471, 6.186, 7.496], [4.047, 3.812, 0.299], [8.995, 0.8, 10.835], [5.046, 5.012, 2.532], [6.431, 10.596, 6.329], [0.142, 10.686, 11.019], [4.82, 3.581, 7.562], [1.64, 4.518, 0.61], [0.911, 0.962, 4.276], [1.467, 1.77, 0.74], [8.135, 1.557, 2.207], [8.306, 3.814, 5.729], [7.576, 6.344, 9.302], [0.019, 1.527, 9.41], [4.774, 10.438, 8.515], [4.308, 8.01, 9.259], [1.402, 3.18, 2.891], [9.725, 2.175, 4.393], [2.557, 4.738, 6.882], [2.55, 0.725, 9.061], [3.124, 8.4, 1.079], [3.22, 5.66, 9.828], [5.583, 9.263, 1.78], [8.667, 10.149, 1.68], [2.039, 7.237, 8.211], [7.796, 6.272, 6.77], [0.334, 9.081, 7.576], [0.506, 6.298, 3.59], [1.749, 10.412, 1.852], [5.574, 11.07, 3.55], [4.769, 8.629, 4.264], [6.598, 0.278, 0.627]], "P": [[2.056, 8.861, 1.941], [8.908, 2.369, 5.733], [6.463, 0.908, 6.263], [9.911, 9.356, 7.66]], "Si": [[5.338, 4.387, 1.044], [4.08, 0.389, 9.524], [1.556, 3.605, 6.33], [3.276, 9.109, 4.725], [0.973, 3.236, 1.335], [2.033, 2.095, 3.903], [7.275, 5.038, 10.172], [8.141, 0.412, 1.033], [10.788, 7.147, 2.482], [0.763, 0.348, 1.135], [5.59, 10.163, 0.437], [8.856, 9.525, 3.179], [2.774, 4.341, 10.601], [4.172, 4.791, 6.731], [1.35, 7.947, 6.961], [7.351, 2.948, 2.405], [5.708, 4.64, 3.973], [4.41, 0.657, 4.384], [7.785, 7.288, 8.025], [5.855, 9.471, 3.361], [9.424, 4.641, 1.199], [10.505, 0.851, 3.749], [1.492, 1.964, 8.894], [10.274, 0.299, 9.972], [3.504, 6.764, 8.696], [5.508, 9.036, 8.95], [11.086, 5.86, 5.054], [8.114, 5.43, 5.445], [5.787, 2.743, 8.532]]}}, "run_times": ["melt and quench on the learned potential PET-MAD-S 1.6 (with VASP's single points, to correct its pressure), 6 runs (97 to 101 atoms): 4,545 to 7,631 s each on 4 vCPUs (AMD EPYC).", "r²SCAN+rVV10 relaxation in VASP, 6 runs (97 to 101 atoms): 216 to 475 s each on 16 vCPUs (AMD EPYC, Intel Xeon).", "r²SCAN response to a field in VASP, 4 runs (97 to 101 atoms): 629 to 1,454 s each on 16 vCPUs (AMD EPYC, Intel Xeon).", "r²SCAN response to a field in VASP (again, by damped steps, as the Born charges had missed their sum rule), 2 runs (97 to 101 atoms): 1,678 to 1,709 s each on 16 vCPUs (AMD EPYC).", "r²SCAN+rVV10 force constants in VASP, 4 runs (97 to 101 atoms): 561 to 682 s each on 16 vCPUs (AMD EPYC).", "r²SCAN+rVV10 elastic constants in VASP, 6 runs (97 to 101 atoms): 649 to 1,485 s each on 16 vCPUs (AMD EPYC, Intel Xeon).", "HSE06 levels in VASP, 4 runs (97 to 101 atoms): 145 to 204 s each on 16 vCPUs (AMD EPYC).", "r²SCAN optical spectrum in VASP, 4 runs (97 to 101 atoms): 343 to 603 s each on 16 vCPUs (AMD EPYC, Intel Xeon)."]}